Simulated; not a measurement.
{"formula": "Cu2AlTe3", "space_group": "Cc", "property": "orbital make-up of the electronic states", "method": {"name": "r²SCAN+rVV10, with Löwdin's projections of the states", "program": "our DFT code", "known_error": "In our tests on 61 crystals, our DFT code and VASP agreed within 0.05 eV on a centre and 1 point on a share nine times in ten, but another choice of orbitals often changes a share by 10 to 60% of itself, and typically moves a centre by 0.1 eV, or by 0.3 for an early metal's d and 0.7 for a metal's p."}, "notes": ["Our DFT code projects the states on free atoms' orbitals, made orthogonal by Löwdin's method, and our own script averages over energy, so counts and shares are approximate.", "A shell's centre is the mean energy of the middle 80% of its filled states, over all its element's atoms, and its marks are the means around their 10% and 90% points. Its count includes its share of the bonds, so a formally empty shell has one too.", "Energies are from the Fermi level, and states are counted down to −12 eV, or −17 for Al 3p, Te 5s and Te 5p. A shell may have gaps between its marks, so its centre is a mean and needn't be a level. Weight in a distant band can pull a mark far out, and the centre too.", "Densities of states are of both spins, and are converged to about 5%, except beside narrow peaks and in dips. Those at the Fermi level are averaged over about 0.1 eV, so beside a steep edge they take in its tail.", "The rest of the states lies in shells that aren't named, such as most elements' outer s, or in no orbital, as between the atoms. Most metals' empty p shells aren't projected on, so their neighbours' counts and shares take in part of that weight.", "These states are calculated without spin–orbit coupling, which would split Te 5p."], "values": {"filled_shells": {"Cu 3d": {"electrons_per_atom": 9.8, "centre_eV": -2.42, "lower_mark_eV": -3.5, "upper_mark_eV": -1.2}, "Al 3p": {"electrons_per_atom": 1.8, "centre_eV": null, "lower_mark_eV": null, "upper_mark_eV": -1.3}, "Te 5s": {"electrons_per_atom": 1.7, "centre_eV": -11.49, "lower_mark_eV": -12.1, "upper_mark_eV": -7.7}, "Te 5p": {"electrons_per_atom": 4.5, "centre_eV": -3.01, "lower_mark_eV": -5.2, "upper_mark_eV": -0.6}}, "states_at_the_fermi_level_per_eV_per_atom": 0.43, "mean_states_per_eV_per_atom_in_ranges_from_the_fermi_level": {"−1.5 to 0 eV": 0.77, "−0.3 to 0 eV": 0.49, "0 to 0.3 eV": 0.39, "0 to 1.5 eV": 0.11}, "shares_at_the_fermi_level_percent": {"Te 5p": 63, "Cu 3d": 29, "Al 3p": 2, "Te 5s": 1, "the rest": 5}, "states_at_the_fermi_level_per_eV_per_atom_of_its_element": {"Cu 3d": 0.37, "Al 3p": 0.058, "Te 5s": 0.01, "Te 5p": 0.54}}, "structure": {"cell": {"a": 7.31, "b": 12.611, "c": 7.232, "beta": 109.5}, "sites": [["Cu", "4a", 0, 0.0825, 0], ["Cu", "4a", 0.0086, 0.2495, 0.5013], ["Al", "4a", 0.0127, 0.4134, 0.0105], ["Te", "4a", 0.3734, 0.0869, 0.1218], ["Te", "4a", 0.3769, 0.2558, 0.6295], ["Te", "4a", 0.3914, 0.4157, 0.1291]], "relaxed_in": "r²SCAN+rVV10", "starting_structure": "a calculated one from the Alexandria database"}, "ground_state": {"method": "r²SCAN+rVV10", "program": "our DFT code", "energy_above_hull_meV_per_atom": 6, "magnetic_order": "none"}, "notes_on_the_results": {"notes": ["Part of Al 3p lies far down, among the s bands, which pull its lower mark down to −11.6 eV, and can pull its centre too, which comes out at −5.09 eV, so neither is given as a value.", "Within 1.5 eV of the Fermi level the density of states, per eV and atom and averaged over about 0.1 eV, is highest (1.08) at the lower end of that range. Within 1.5 eV of the Fermi level it is lowest (0.000) at the upper end of that range."]}, "run_times": {"this_property": ["Our DFT code, r²SCAN+rVV10 single point with density of states (12 atoms, 180 k-points, 1,210-point k-mesh for the density of states): 2.0 min on 16 vCPUs (AMD EPYC)."]}}